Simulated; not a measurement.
{"formula": "Cs4SnO4", "space_group": "P2_1/c", "property": "core-level shift in X-ray photoemission", "of": {"line": "O 1s", "reference": "IrO₂, in space group 136"}, "method": {"name": "r²SCAN without spin–orbit coupling, with a core electron taken out of one atom in a supercell of 72 atoms, and the valence electrons relaxed (ΔSCF). Our own script subtracts the reference crystal's result", "program": "VASP 6.6.1, with our DFT code and pydefect 0.10.1 for a charged supercell's images", "known_error": "In our tests on 16 lines of oxides with a gap, 11 shifts were 0.4 to 1.5 eV above the measured ones, by 1.1 on average, and the others, which were Ti's and those of the narrow-gap Bi₂O₂Se, were up to 0.8 below them."}, "notes": ["The hole leaves the supercell charged. The screening part includes a correction of +0.53 eV for its periodic images, with the electrons' permittivity of 3.2 that our DFT code gives in r²SCAN.", "Counted from the valence band's top, as the known error's measurements of such crystals are too, a shift tells as much of that top as of the atom's charge. Counted from the Fermi level, as most spectra are, the line would lie higher by up to that top's real distance from the conduction band. The top is r²SCAN's, whose error differs between kinds of state, so a small shift between two crystals with unlike tops may be the functional's.", "The sites of O are numbered as the structure lists them, and a value without a site is the mean over its atoms.", "A positive shift is a higher binding energy than the reference's. The initial-state part is from the level's depth in the ground state, and the screening part is positive where the hole is screened less well than in the reference. Satellites, vibrations and surfaces are left out.", "The level's depth is from the crystal's own cell, and the screening part from two runs of the supercell with the same settings, with the hole and without. There the hole's atom is a species of its own, and the others may have softer PAW files.", "The reference was calculated at its measured structure.", "The remaining notes are on the crystal's structure and ground state.", "The gap in r²SCAN+rVV10 is typically 20 to 30% too narrow, by our tests."], "values": {"binding_energy_from_the_valence_band_top_eV": 527.41, "binding_energy_shift_eV": -2.59, "initial_state_part_eV": -4.0, "screening_part_eV": 1.4, "binding_energy_from_the_valence_band_top_by_site_eV": {"O1": 527.32, "O2": 527.44, "O3": 527.45, "O4": 527.41}, "binding_energy_shift_by_site_eV": {"O1": -2.68, "O2": -2.56, "O3": -2.55, "O4": -2.59}, "initial_state_part_by_site_eV": {"O1": -4.11, "O2": -3.95, "O3": -3.93, "O4": -3.99}, "screening_part_by_site_eV": {"O1": 1.43, "O2": 1.4, "O3": 1.38, "O4": 1.41}, "counted_from": "the valence band's top", "reference_counted_from": "the Fermi level"}, "structure": {"cell": {"a": 11.756, "b": 7.211, "c": 11.526, "beta": 111.82}, "sites": [["Cs", "4e", 0.068, 0.078, 0.2108], ["Cs", "4e", 0.1549, 0.6171, 0.0744], ["Cs", "4e", 0.3753, 0.6722, 0.8933], ["Cs", "4e", 0.4184, 0.1767, 0.7869], ["Sn", "4e", 0.2387, 0.1208, 0.9885], ["O", "4e", 0.0812, 0.2251, 0.9802], ["O", "4e", 0.2068, 0.5171, 0.3315], ["O", "4e", 0.3166, 0.5368, 0.6379], ["O", "4e", 0.3508, 0.1692, 0.5005]], "relaxed_in": "r²SCAN+rVV10", "starting_structure": "a measured one from the Crystallography Open Database"}, "ground_state": {"method": "r²SCAN+rVV10", "program": "our DFT code", "energy_above_hull_meV_per_atom": 0, "magnetic_order": "none"}, "notes_on_the_results": {"notes": ["The remaining notes are on the crystal's structure and ground state.", "An estimate puts this formula's other structure higher. It rests on a stored DFT result in our DFT code's r²SCAN, shifted by a fit to the scale of our DFT code's r²SCAN+rVV10. Only the shift depends on a structure that a learned potential relaxed."]}, "run_times": {"this_property": ["Our DFT code, r²SCAN DFPT permittivity and Born charges with their ground state (36 atoms, 12 k-points, further k-points of its own for the field's response): 70 s on 16 vCPUs (AMD EPYC).", "pydefect, image-charge correction: 2 s on 4 vCPUs (AMD EPYC).", "Its runs, timed or not, include those on its reference."]}}